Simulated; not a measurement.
{"formula": "C10H8Au2Br6N2", "space_group": "C2/c", "property": "electric field gradients and quadrupole couplings", "method": {"name": "r²SCAN+rVV10", "program": "dft", "known_error": "These runs use's own PAW data, which differ from the ground state's."}, "notes": ["The gradients are for atoms at rest. Vzz is the tensor's principal value of largest size. A coupling is the size of eQVzz/h, for the isotope's tabulated quadrupole moment Q (Stone, IAEA, INDC(NDS)-0833, 2021). A site's number counts its element's sites in the structure's order.", "Spin–orbit coupling is left out, which can move the gradients at and beside Au. In our tests it moved some heavy elements' by next to nothing, and Bi's in Bi₂Se₃ by over half.", "Our tests had no ²H, and no ¹⁴N in a molecule. Where water or a CH₃, NH₃ or NH₄ group turns, a measured coupling is an average, and can be far smaller."], "caution": "Some of these results are doubtful; see the notes after them.", "values": {"sites": {"N": {"Vzz_1e21_V_per_m2": -1.82, "asymmetry": 0.9, "isotope": "14N", "quadrupole_coupling_size_MHz": 0.898, "highest_NQR_line_MHz": 0.876}, "H1": {"Vzz_1e21_V_per_m2": 2.76, "asymmetry": 0.06, "isotope": "2H", "quadrupole_coupling_size_MHz": 0.191, "highest_NQR_line_MHz": 0.146}, "H2": {"Vzz_1e21_V_per_m2": 2.72, "asymmetry": 0.08, "isotope": "2H", "quadrupole_coupling_size_MHz": 0.188, "highest_NQR_line_MHz": 0.144}, "H3": {"Vzz_1e21_V_per_m2": 2.77, "asymmetry": 0.05, "isotope": "2H", "quadrupole_coupling_size_MHz": 0.191, "highest_NQR_line_MHz": 0.146}, "H4": {"Vzz_1e21_V_per_m2": 2.56, "asymmetry": 0.08, "isotope": "2H", "quadrupole_coupling_size_MHz": 0.177, "highest_NQR_line_MHz": 0.136}, "Au1": {"Vzz_1e21_V_per_m2": 10.2, "asymmetry": 0.16, "Vzz_axis": "at 89° to its shortest bond (to Br)", "isotope": "197Au", "quadrupole_coupling_size_MHz": 134, "highest_NQR_line_MHz": 67.5}, "Au2": {"Vzz_1e21_V_per_m2": 11.8, "asymmetry": 0.49, "Vzz_axis": "at 90° to its shortest bond (to N)", "isotope": "197Au", "quadrupole_coupling_size_MHz": 155, "highest_NQR_line_MHz": 80.8}, "C1": {"Vzz_1e21_V_per_m2": -2.61, "asymmetry": 0.64}, "C2": {"Vzz_1e21_V_per_m2": 3.43, "asymmetry": 0.24}, "C3": {"Vzz_1e21_V_per_m2": 3.22, "asymmetry": 0.13}, "C4": {"Vzz_1e21_V_per_m2": 4.37, "asymmetry": 0.02}, "C5": {"Vzz_1e21_V_per_m2": -3.48, "asymmetry": 0.97}, "Br1": {"Vzz_1e21_V_per_m2": 59.6, "asymmetry": 0.18, "isotope": "79Br", "quadrupole_coupling_size_MHz": 445, "highest_NQR_line_MHz": 224}, "Br2": {"Vzz_1e21_V_per_m2": 66.2, "asymmetry": 0.12, "isotope": "79Br", "quadrupole_coupling_size_MHz": 494, "highest_NQR_line_MHz": 248}, "Br3": {"Vzz_1e21_V_per_m2": 59.9, "asymmetry": 0.17, "isotope": "79Br", "quadrupole_coupling_size_MHz": 447, "highest_NQR_line_MHz": 225}}}, "structure": {"cell": {"a": 8.277, "b": 13.783, "c": 15.776, "beta": 103.98}, "sites": [["N", "8f", 0.1272, 0.2153, 0.32], ["H", "8f", 0.0605, 0.3494, 0.5132], ["H", "8f", 0.1031, 0.0273, 0.8015], ["H", "8f", 0.1588, 0.4852, 0.071], ["H", "8f", 0.2038, 0.2042, 0.5896], ["Au", "4c", 0.25, 0.25, 0], ["Au", "4e", 0, 0.331, 0.25], ["C", "8f", 0.0709, 0.1271, 0.2877], ["C", "8f", 0.1478, 0.0433, 0.3265], ["C", "8f", 0.1637, 0.3586, 0.5698], ["C", "8f", 0.2182, 0.4495, 0.6016], ["C", "8f", 0.2435, 0.277, 0.611], ["Br", "8f", 0.0823, 0.11, 0.0199], ["Br", "8f", 0.1565, 0.4571, 0.3401], ["Br", "8f", 0.1658, 0.2283, 0.8414]], "relaxed_in": "r²SCAN+rVV10", "starting_structure": "a measured one from the Crystallography Open Database"}, "ground_state": {"method": "r²SCAN+rVV10", "program": "dft", "energy_above_hull_meV_per_atom": 220, "magnetic_order": "none"}, "notes_on_the_results": {"notes": ["By Löwdin's projections in the DFT code, Au1's d orbitals hold 9.37 electrons, and dxy + dx²−y² − (dxz + dyz)/2 − dz² is −0.48, with z along the axis of Vzz; Au2's d orbitals hold 9.23 electrons, and dxy + dx²−y² − (dxz + dyz)/2 − dz² is −0.56, with z along the axis of Vzz. These counts move charge from anions to cations, so they compare only between sites with like neighbours, and to about 0.03 electron. A positive imbalance makes Vzz more positive, but uneven p orbitals, which aren't counted, often outweigh it.", "The gradient at Au1 and Au2 is less sure than the known error says. Those of linear gold(I) were 11 to 38% too small, and those of square-planar gold(III) up to 1.9 mm/s off, most of all where the measured one is near zero.", "Where the asymmetry is near 1, Vzz's sign and axis say little.", "The remaining notes are on the crystal's structure and ground state.", "In our tests on crystals of molecules, so narrow a gap in r²SCAN+rVV10 was typically 25 to 40% narrower than HSE06's."]}, "run_times": {"this_property": ["r²SCAN+rVV10 single point with electric field gradients (56 atoms, 48 k-points): 32 s on 4 vCPUs (AMD EPYC).", "r²SCAN+rVV10 single point (56 atoms, 48 k-points): 57 s on 16 vCPUs (Intel Xeon).", "Together these used 17 vCPU-minutes."]}}